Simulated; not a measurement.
{"formula": "CsRbPdH2", "space_group": "R3m", "property": "relaxed structure and formation energy", "method": {"name": "r²SCAN+rVV10", "program": "dft"}, "notes": ["A learned potential took the relaxation's first steps, and DFT finished it. No distortion of lower symmetry was looked for, except any that an order of spins or orbitals brings, so the crystal may be unstable against one.", "The hull is built from a list of measured and predicted phases of these elements, in the same method. Most of those were relaxed by a learned potential and then loosely by DFT, which in a few left the potential's cell as it was.", "In our tests the cohesive energies of 22 transition metals missed by 0.4 eV per atom on average, and a compound carries its elements' errors in proportion.", "The formation energy leaves out zero-point energy, which matters with so much hydrogen.", "A label such as H1 counts that element's sites, in the structure's order.", "The formation energy is relative to bcc Cs, bcc Rb, fcc Pd (ferromagnetic in r²SCAN+rVV10, unlike the real metal; the moments lower that metal by about 10 meV per Pd atom) and H₂ molecules.", "Our list of phases has no other structure of this formula, so none was compared.", "The gap in r²SCAN+rVV10 is typically 20 to 30% too narrow, by our tests."], "structure": {"cell": {"a": 5.318, "c": 18.25}, "sites": [["Cs", "3a", 0, 0, 0], ["Rb", "3a", 0, 0, 0.4962], ["Pd", "3a", 0, 0, 0.7444], ["H", "3a", 0, 0, 0.6516], ["H", "3a", 0, 0, 0.8355]], "relaxed_in": "r²SCAN+rVV10", "before_relaxation": {"source": "a calculated one from the Open Quantum Materials Database", "space_group": "R3m", "cell": {"a": 5.335, "c": 18.26}, "sites": [["Cs", "3a", 0, 0, 0], ["Rb", "3a", 0, 0, 0.4983], ["Pd", "3a", 0, 0, 0.7461], ["H", "3a", 0, 0, 0.6524], ["H", "3a", 0, 0, 0.8381]]}}, "values": {"formation_energy_eV_per_atom": -0.272, "energy_above_hull_meV_per_atom": 28, "cohesive_energy_eV_per_atom": 2.42, "band_gap_eV": 2.07, "gap_is_direct": false, "least_direct_gap_eV": 2.21, "density_g_per_cm3": 3.64, "volume_Å3_per_atom": 29.8, "magnetic_order": "none", "dimensions_of_bonding": 3, "is_polar": true, "nearest_neighbours_Å": {"Pd–H": 1.66, "Rb–H": 2.84, "Cs–H": 3.0}, "neighbours": {"Cs": "4 H (1 at 3.00 and 3 at 3.08 Å) [CsH₄, all to one side, with angles of 85 and 119°]", "Rb": "4 H (1 at 2.84 and 3 at 3.07 Å) [RbH₄, with angles of 88 and 120°]", "Pd": "2 H at 1.66 and 1.69 Å (180° apart)", "H1": "1 Pd at 1.69 Å, 1 Rb at 2.84 Å and 3 Cs at 3.08 Å", "H2": "1 Pd at 1.66 Å, 1 Cs at 3.00 Å and 3 Rb at 3.07 Å"}, "shortest_distances_of_other_pairs_Å": {"Cs–Pd": 3.38, "Rb–Pd": 3.44}, "lowest_mixture_of_other_formulas": [{"formula": "Cs2PdH2", "space_group": "Pnma", "share_of_atoms": 0.5, "formation_energy_eV_per_atom": -0.316, "structure_is_from": "our own calculations"}, {"formula": "Rb2PdH2", "space_group": "I4/mmm", "share_of_atoms": 0.5, "formation_energy_eV_per_atom": -0.285, "structure_is_by_analogy": true}], "energy_above_that_mixture_meV_per_atom": 28}, "notes_on_the_results": {"notes": ["No moments survive from a start with parallel spins.", "The band gap is indirect, from a point near k = (0.28, 0.36, 1) to a point near k = (0, 0.4, 0.11). The least direct gap lies at a point near k = (0, 0.45, 0.15). Here k is in the reciprocal axes of the conventional cell."], "on_the_method": {"known_error": "On compounds with a large volume per atom in our tests, it missed measured formation enthalpies by 0.06 eV per atom and volumes by 1.7% on average. Its competing phases and elements may have used any of our builds. Put on one zero, their energies agreed within 0.13 meV per atom in nine of ten, but about one magnetic run in fifty ended in another state."}}, "run_times": {"relaxation_and_ground_state": ["The learned potential PET-MAD, first guess at the structure, which DFT may not use (5 atoms): 11 s on 4 vCPUs (AMD EPYC).", "r²SCAN+rVV10 single point, 2 runs (5 atoms): 6 s (245 k-points) and 8 s (108 k-points, spin-polarised) on 4 vCPUs.", "r²SCAN+rVV10 relaxation (5 atoms, 108 k-points, 4 steps): 8 s on 4 vCPUs (Intel Xeon).", "r²SCAN+rVV10 single point with band energies, 3 runs (5 atoms, 108 k-points): from 7 s (bands at 31 k-points) to 9 s (bands at 53 k-points) on 4 vCPUs, summing to 24 s.", "Together these used 3.8 vCPU-minutes."]}}